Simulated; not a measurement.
{"material": "Fm-3m ZrN(100) on Pm-3m MgAu(100)", "family": "joints between two conductors", "design": {"substrate": "MgAu", "film": "ZrN", "fit": 1}, "method": "One abrupt interface between two stoichiometric slabs in vacuum, at 0 K, with the film strained to the substrate. Indices are on the axes of each space group's standard setting. Each crystal was relaxed beforehand in r²SCAN+rVV10 in VASP. The learned potential PET-MAD ranked its faces and endings, and with D3 chose the arrangement, and but for magnetic metals and some other magnets set the film's thinning and inner displacements and each slab's far face, which DFT holds as they are. r²SCAN+rVV10 in our DFT code (PAW, 480 eV, dipole correction) relaxed up to 6 Å on each side of the interface, and the same atoms of each slab alone, for up to three pairs of endings. The values are those of the pair with the highest work of separation less the cost of its two cuts, which is the potential's less what the bare slabs gain in DFT.", "check_against_measurements": {"summary": "The works were compared with published values for 30 pairs. The 6 pairs of solid elements, whose values rest on estimated surface energies, were 0.27 J/m² off (root mean square), but the 24 of a metal on a carbide, nitride or boride, mostly measured as liquid drops and then raised by 28% (the median by which the solid metals' calculated surface energies exceed their liquids' measured surface tensions), were 1.3 J/m² too high on average, and their differences hardly beat predicting none (1.15 against 1.26 J/m²). The work functions of 41 faces, nearly all of elements, were 0.31 eV off, and 0.11 eV too low on average. Works between other compounds, and the distance, are unchecked. About a fifth of the library was added after this comparison: most of its magnets, ordered alloys and semimetals, every crystal of over 24 atoms, and those with Pr, Nd or a noble gas.", "properties": {"work of separation": {"bar": "missed, with an error in a change of 1.18 J/m², against a bar of 0.45 and 1.44 for predicting no change", "least_change_taken_as_resolved": "1.45 J/m²"}, "contact potential": {"bar": "missed, with an error in a change of 0.41 eV, against a bar of 0.30 and 0.82 for predicting no change", "least_change_taken_as_resolved": "0.45 eV"}}}, "warnings": ["Nothing tests how far the two crystals would react in time, or whether this interface could be grown. Other faces, endings or oxygen contents can give very different values."], "substrate": {"formula": "MgAu", "space_group": "Pm-3m", "lattice_lengths_A": [3.253, 3.253, 3.253], "face": "(100)", "cells_in_the_ending": 1, "outer_planes_before_relaxing": "Mg, Au at 1.6 Å", "on_the_relaxed_bare_face": "each element's outermost atom lies at a depth of 0.0 Å for Mg and 1.5 Å for Au", "bare_work_function_eV": 3.52}, "film": {"formula": "ZrN", "space_group": "Fm-3m", "lattice_lengths_A": [4.58, 4.58, 4.58], "face": "(100)", "cells_in_the_ending": 1, "outer_planes_before_relaxing": "ZrN, ZrN at 2.3 Å", "on_the_relaxed_bare_face": "each element's outermost atom lies at a depth of 0.0 Å for N and 0.2 Å for Zr", "note": "The lattice lengths are the unstrained crystal's, and the bare levels the strained film's.", "bare_work_function_eV": 2.19}, "fit": "1 cell of ZrN(100) on 1 of MgAu(100), with [01-1] along [010], in 10.6 Å² and 20 atoms; the film is strained by +0.4% and +0.4% in the plane and +0.1% along its normal", "values": {"work_of_separation_J_per_m2": 2.18, "shortest_distance_across_A": 2.16, "contact_potential_eV": -1.33}, "standard_errors": {}, "definitions": {"work_of_separation_J_per_m2": "The energy to part the interface into two relaxed slabs, with the film still strained.", "shortest_distance_across_A": "The shortest distance between an atom of the substrate and one of the film.", "contact_potential_eV": "The film's work function less the substrate's, on the bare faces that join."}, "search": ["the learned potential PET-MAD, with D3's dispersion, relaxed 32 placings of 2 pairs of endings, and has a work of separation of 2.51 J/m² for this one", "MgAu ends, before relaxing and in one cell of its face, in Mg, Au at 1.6 Å", "ZrN ends, before relaxing and in one cell of its face, in ZrN, ZrN at 2.3 Å"], "other_endings": ["in the same DFT with MgAu ending in Au, Mg at 1.6 Å, which ranks 0.16 J/m² behind: contact potential −2.66 eV and work of separation 2.01 J/m², with a bare work function of 4.85 eV for MgAu and N–Au nearest across (its joined cell's furthest atom, of N, moved 0.12 Å)"], "bonding": "shortest distance across 2.16 Å (N–Mg, the film's atom first); contacts within 1.17 times their covalent radii and 0.7 Å of both atoms' shortest: N–Mg 9.4 per nm² at 2.16 Å, Zr–Au 9.4 per nm² at 3.64 Å", "structure": {"cell_A": [[3.253, 0.0, 0.0], [0.0, 3.253, 0.0], [0.0, 0.0, 38.4]], "symbols": "Au Mg Au Mg Au Mg Au Mg Zr N Zr N Zr N Zr N Zr N Zr N", "substrate_atoms": 8, "positions_from_the_learned_potential_A": [[1.62, 1.62, 6.83], [3.25, 3.25, 8.29], [1.63, 1.63, 10.0], [0.0, 0.0, 11.61], [1.63, 1.63, 13.24], [0.0, 3.25, 14.83], [1.63, 1.62, 16.51], [0.0, 3.25, 17.91], [0.0, 3.25, 31.37], [1.63, 1.63, 31.57], [1.63, 1.62, 29.19], [0.0, 3.25, 29.23], [0.0, 3.25, 26.92], [1.63, 1.62, 26.92], [1.63, 1.62, 24.63], [0.0, 3.25, 24.63], [3.25, 3.25, 22.34], [1.63, 1.62, 22.33], [1.63, 1.63, 20.12], [0.0, 0.0, 20.04]], "relaxed_positions_A": [[1.62, 1.62, 6.83], [3.25, 3.25, 8.29], [1.63, 1.63, 10.0], [0.0, 0.0, 11.61], [1.63, 1.63, 13.23], [0.0, 3.25, 14.82], [1.63, 1.63, 16.51], [0.0, 3.25, 17.91], [0.0, 3.25, 31.38], [1.63, 1.63, 31.58], [1.63, 1.62, 29.2], [0.0, 3.25, 29.23], [0.0, 3.25, 26.93], [1.63, 1.62, 26.93], [1.63, 1.62, 24.64], [0.0, 3.25, 24.64], [3.25, 3.25, 22.37], [1.63, 1.63, 22.35], [1.63, 1.62, 20.15], [0.0, -0.0, 20.07]], "largest_force_eV_per_A": 0.019}, "run_times": ["structure search with the learned potential PET-MAD and D3 (20 atoms): 86 s on 16 vCPUs (AMD EPYC).", "r²SCAN+rVV10 relaxation of a slab in our DFT code, 5 runs (8 to 20 atoms): 14 to 68 s each on 16 vCPUs (AMD EPYC).", "r²SCAN+rVV10 single point of a slab in our DFT code, 5 runs (8 to 20 atoms): 7 to 44 s each on 16 vCPUs (AMD EPYC, Intel Xeon)."]}